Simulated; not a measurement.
{"formula": "La8CoNiRu2", "space_group": "P2/m", "property": "electric field gradients and quadrupole couplings", "method": {"name": "r²SCAN", "program": "our DFT code", "known_error": "In our tests on 74 crystals, 83 quadrupole couplings of various elements lay typically 10% from the measured ones, and within 25% four times in five, though small ones can be far off."}, "notes": ["The gradients are for atoms at rest. Vzz is the tensor's principal value of largest size. A coupling is the size of eQVzz/h, for the isotope's tabulated quadrupole moment Q (Stone, IAEA, INDC(NDS)-0833, 2021). A site's number counts its element's sites in the structure's order.", "The gradient at Ni is less sure than the known error says. In our repeats of gradients over 0.3 × 10²¹ V/m² that passed our other checks, our DFT code's and VASP's sizes differed by over a quarter at 17 of 48 sites of Ni and 12 of 44 of Ir, against 4% of all others.", "The remaining notes are on the crystal's structure and ground state.", "r²SCAN puts the magnetic metals Cr, Fe and Co too low in energy beside many of their compounds, so one that has been made can seem unstable, most of all where that element is among its competing phases."], "caution": "Some of these results are doubtful; see the notes after them.", "values": {"sites": {"La1": {"Vzz_1e21_V_per_m2": 4.07, "asymmetry": 0.7, "isotope": "139La", "quadrupole_coupling_size_MHz": 20.3, "highest_NQR_line_MHz": 4.12}, "La2": {"Vzz_1e21_V_per_m2": 3.84, "asymmetry": 0.99, "isotope": "139La", "quadrupole_coupling_size_MHz": 19.1, "highest_NQR_line_MHz": 3.67}, "La3": {"Vzz_1e21_V_per_m2": 4.95, "asymmetry": 0.68, "isotope": "139La", "quadrupole_coupling_size_MHz": 24.7, "highest_NQR_line_MHz": 5.02}, "Co": {"Vzz_1e21_V_per_m2": -4.24, "asymmetry": 0.35, "Vzz_axis": "towards a neighbouring La", "isotope": "59Co", "quadrupole_coupling_size_MHz": 43.1, "highest_NQR_line_MHz": 9.11}, "Ni": {"Vzz_1e21_V_per_m2": 3.76, "asymmetry": 0.86, "isotope": "61Ni", "quadrupole_coupling_size_MHz": 14.7, "highest_NQR_line_MHz": 8.22}, "Ru": {"Vzz_1e21_V_per_m2": 3.11, "asymmetry": 0.14, "isotope": "101Ru", "quadrupole_coupling_size_MHz": 34.6, "highest_NQR_line_MHz": 10.3}}}, "structure": {"cell": {"a": 6.702, "b": 8.438, "c": 6.7, "beta": 92.33}, "sites": [["La", "2m", 0.2864, 0, 0.677], ["La", "2n", 0.2915, 0.5, 0.6729], ["La", "4o", 0.215, 0.2435, 0.1684], ["Co", "1a", 0, 0, 0], ["Ni", "1b", 0, 0.5, 0], ["Ru", "2l", 0.5, 0.2501, 0.5]], "relaxed_in": "r²SCAN", "starting_structure": "a calculated one from the Alexandria database"}, "ground_state": {"method": "r²SCAN", "program": "our DFT code", "energy_above_hull_meV_per_atom": 60, "magnetic_order": "none"}, "notes_on_the_results": {"notes": ["By Löwdin's projections, Co's d orbitals hold 8.01 electrons, and dxy + dx²−y² − (dxz + dyz)/2 − dz² is +0.03, with z along the axis of Vzz. These counts move charge from anions to cations, so they compare only between sites with like neighbours, and to about 0.03 electron. A positive imbalance makes Vzz more positive, but uneven p orbitals, which aren't counted, often outweigh it.", "At La1, La2, La3, Ni and Ru, a coarser mesh of k-points may change the gradient by up to a quarter, or by 0.04 × 10²¹ V/m² where it is small.", "Where the asymmetry is near 1, Vzz's sign and axis say little."]}, "run_times": {"this_property": ["Our DFT code, r²SCAN single point with electric field gradients, 2 runs (12 atoms): 26 s (240 k-points) and 43 s (490 k-points) on 16 vCPUs (AMD EPYC).", "Our DFT code, r²SCAN single point (12 atoms, 240 k-points): 36 s on 16 vCPUs (AMD EPYC).", "Together these used 28 vCPU-minutes."]}}